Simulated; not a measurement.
{"formula": "Cu3NbTe2Se2", "space_group": "Cmm2", "property": "Bader charges", "method": {"name": "r²SCAN+rVV10, with Bader's analysis of the density", "program": "our DFT code", "known_error": "In our tests on over 100 crystals, our DFT code's and VASP's mean charges of an element differed by 0.01 e in the median, and by about 0.3 e at most, in perchlorates, where our DFT code's match a calculation with all the electrons."}, "notes": ["A Bader charge is not an oxidation state: in a salt it's usually smaller, and in an alloy it also counts how the atoms share the space.", "Our own script averages the atoms' charges, and gives any maximum of the density on a bond between two like atoms of a non-metal or metalloid to those atoms.", "The values leave out spin–orbit coupling.", "The remaining notes are on the crystal's structure and ground state.", "r²SCAN+rVV10 puts Cu's and Ag's filled d levels too high, so such a compound's gap is typically 0.6 to 1.1 eV too narrow, and can close."], "values": {"mean_charges_e": {"Cu": 0.24, "Nb": 1.41, "Te": -0.39, "Se": -0.67}, "mean_basin_volumes_Å3": {"Cu": 15.4, "Nb": 14.9, "Te": 35.4, "Se": 29.7}}, "structure": {"cell": {"a": 8.076, "b": 8.251, "c": 5.742}, "sites": [["Cu", "2a", 0, 0, 0], ["Cu", "4c", 0.25, 0.25, 0.4865], ["Nb", "2a", 0, 0, 0.4936], ["Te", "4d", 0.2685, 0, 0.7588], ["Se", "4e", 0, 0.2421, 0.2472]], "relaxed_in": "r²SCAN+rVV10", "starting_structure": "a calculated one from the Materials Project"}, "ground_state": {"method": "r²SCAN+rVV10", "program": "our DFT code", "energy_above_hull_meV_per_atom": 2, "magnetic_order": "none"}, "run_times": {"this_property": ["Our DFT code, r²SCAN+rVV10 single point with Bader charges (8 atoms, 200 k-points): 34 s on 4 vCPUs (AMD EPYC)."]}}